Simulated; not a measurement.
{"formula": "TiMnSi", "space_group": "P-62m", "property": "plasma frequency and Fermi velocity", "method": {"name": "r²SCAN", "program": "The DFT code and BoltzTraP2 26.3.1", "known_error": "In our tests on 28 metals, its plasma frequencies missed the measured ones by 13% in the median and were mostly too high, most of all in the magnets Fe and FeSn, at 1.7 and 2.6 times the measured."}, "notes": ["BoltzTraP2 interpolated the bands from 336 irreducible k-points. The sums over the Fermi surface are at 300 K, without spin–orbit coupling. The plasma frequency is Drude's, unscreened. All electrons are taken to have one mean free path λ, which isn't calculated. Correlations that make electrons heavier are left out.", "These are the figures of the magnetic order that is given, and can change much with that order.", "The remaining notes are on the crystal's structure and ground state.", "r²SCAN can give a metal moments that are too large, or that the real one lacks, and can choose the wrong order.", "r²SCAN's large moments on Mn made several metals' volumes over 5% too large in our tests."], "values": {"plasma_frequency_eV": 2.18, "rms_fermi_velocity_1e5_m_per_s": 2.42, "resistivity_times_mean_free_path_1e-16_ohm_m2": 28.9, "lowest_plasma_frequency_eV": 1.47, "highest_plasma_frequency_eV": 3.15, "resistivity_times_mean_free_path_along_best_axis_1e-16_ohm_m2": 15.1, "resistivity_times_mean_free_path_along_worst_axis_1e-16_ohm_m2": 53.4, "spin_polarisation_of_current_percent": 42}, "structure": {"cell": {"a": 6.452, "c": 3.564}, "sites": [["Ti", "3f", 0.4139, 0, 0], ["Mn", "3g", 0.7502, 0, 0.5], ["Si", "1a", 0, 0, 0], ["Si", "2d", "1/3", "2/3", 0.5]], "relaxed_in": "r²SCAN", "starting_structure": "a calculated one from the Alexandria database"}, "ground_state": {"method": "r²SCAN", "program": "dft", "energy_above_hull_meV_per_atom": 0, "magnetic_order": "ferrimagnetic"}, "notes_on_the_results": {"notes": ["The plasma frequency is 1.47 eV in the ab plane and 3.15 along c, with a root mean square of 2.18.", "The resistivity times λ is 53.4 × 10⁻¹⁶ Ω m² in the ab plane and 15.1 along c, with a harmonic mean of 28.9.", "The mean plasma frequency is 1.84 eV for the majority spin and 1.18 eV for the minority spin, which add in squares. In these sums the two spins have 0.28 and 0.17 states per eV and atom, with root-mean-square velocities of 2.57 and 2.13 × 10⁵ m/s. With one relaxation time, the current's spin polarisation is 42%, in favour of the majority spin."]}, "run_times": {"this_property": ["r²SCAN single point with band energies, 5 runs (9 atoms, 896 k-points, spin-polarised): from 20 s (bands at 56 k-points) to 30 s (bands at 320 k-points) on 16 vCPUs (AMD EPYC), summing to 2.1 min.", "BoltzTraP2, band interpolation and Boltzmann transport, 3 runs (9 atoms, 13 bands): from 4 s (56 irreducible k-points) to 6 s (336 irreducible k-points) on 4 vCPUs (Intel Xeon), summing to 15 s.", "Together these used 35 vCPU-minutes."]}}